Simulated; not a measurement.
{"formula": "Cu3Au", "space_group": "Pm-3m", "property": "the elastic constants, and the bulk, shear and Young's moduli", "method": {"name": "small strains, starting from the crystal as relaxed in LAK", "program": "VASP 6.6.1", "run_in": "LAK", "as_run": ["VASP strained the relaxed crystal, in LAK."], "in_general": "The cell is strained slightly along each independent direction, its atoms are relaxed, and the elastic constants are read from the stresses, in the ground state's own method and magnetic order. The moduli are Hill's means for a dense polycrystal at 0 K. They say how a perfect crystal gives at first, and nothing of when it yields or breaks. Our DFT code, VASP or ABINIT gives the forces and stresses, and our own scripts fit the constants to them. Outside our DFT code they also relax the atoms, and they correct VASP's stress for its cutoff.", "caveats": ["It also exists as a random alloy. This is the ordered form, which has the same cubic axes."]}, "notes": ["VASP strained the relaxed crystal, in LAK."], "values": {"bulk_modulus_in_GPa": 134, "shear_modulus_in_GPa": 43, "Young's_modulus_in_GPa": 116}, "structure": {"cell": {"a": 3.818}, "sites": [["Cu", "3c", 0, 0.5, 0.5], ["Au", "1a", 0, 0, 0]], "relaxed_in": "LAK", "starting_structure": "a measured one from the Crystallography Open Database"}, "notes_on_the_results": {"notes": ["Elastic constants in GPa (atoms relaxed under strains of about 2%): C₁₁ = 165, C₁₂ = 118, C₄₄ = 64.1.", "A polycrystal, by Hill's mean: bulk modulus 134 GPa, shear modulus 42.7 GPa, Young's modulus 116 GPa, Poisson's ratio 0.36."]}, "run_times": {"this_calculation": ["The learned potential PET-OMat, finite-difference Hessian to precondition DFT's relaxation, 2 runs (4 atoms): 1 s each on 4 vCPUs (AMD EPYC).", "VASP, LAK relaxation in a fixed cell for the elastic constants, 2 runs (4 atoms, 19×19×19 k-mesh, 1 step): 4.4 to 4.5 min each on 32 vCPUs.", "Together these used 4.8 vCPU-hours."]}}